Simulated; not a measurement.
{"formula": "MnBr2·2H2O", "space_group": "C2/m", "property": "orbital make-up of the electronic states", "method": {"name": "r²SCAN+U+rVV10 (U = 1.7 eV on Mn), with Löwdin's projections of the states", "program": "our DFT code", "known_error": "In our tests on eleven compounds of Cr to Ni, VASP's U, which acts on other orbitals than our DFT code's, gave the d states 1 to 9 points more of the valence edge, in one made the lowest empty state another band's, and moved the d states' centre up by up to 0.4 eV and the anion's p down by up to 0.6 in the five where those were compared, while another choice of orbitals often changes a share by 10 to 60% of itself."}, "notes": ["Our DFT code projects the states on free atoms' orbitals, made orthogonal by Löwdin's method, and our own script averages over energy, so counts and shares are approximate.", "A shell's centre is the mean energy of the middle 80% of its filled states, over all its element's atoms, and its marks are the means around their 10% and 90% points. Its count includes its share of the bonds, so a formally empty shell has one too.", "What a shell has below the lowest energy that is counted, as in the 2s bands of N, O and F, is left out, so its count can be short.", "Energies are from the valence-band top, and states are counted down to −12 eV. A shell may have gaps between its marks, so its centre is a mean and needn't be a level. Weight in a distant band can pull a mark far out, and the centre too.", "The U lowers the filled states of the shell that it acts on and raises the empty ones, so these figures depend on its size.", "The shares of the highest filled and the lowest empty state are means over any states that are degenerate with them. Those within 0.3 eV can differ, since a flatter band nearby can outweigh that state.", "The rest of the states lies in shells that aren't named, such as most elements' outer s, or in no orbital, as between the atoms. At the lowest empty state it is so large that the named shells are a poor description. Most metals' empty p shells aren't projected on, so their neighbours' counts and shares take in part of that weight.", "These states are calculated without spin–orbit coupling, which would split Br 4p.", "The remaining notes are on the crystal's structure and ground state.", "In our tests on oxides of divalent Mn or Ni, the gap in r²SCAN with a U was mostly too narrow, by up to 1.8 eV.", "r²SCAN+U+rVV10 can choose the wrong magnetic order, or give one to a crystal that really has none."], "structure": {"cell": {"a": 7.644, "b": 8.841, "c": 3.861, "beta": 97.43}, "sites": [["Mn", "2a", 0, 0, 0], ["O", "4g", 0, 0.2399, 0], ["H", "8j", 0.0784, 0.3053, 0.1524], ["Br", "4i", 0.2505, 0, 0.5514]], "relaxed_in": "r²SCAN+U+rVV10 (U = 1.7 eV on Mn)", "starting_structure": "a calculated one from the Materials Project"}, "values": {"filled_shells": {"Mn 3d": {"electrons_per_atom": 5.2, "centre_eV": -2.64, "lower_mark_eV": -4.1, "upper_mark_eV": -0.5}, "O 2p": {"electrons_per_atom": 5.1, "centre_eV": -5.27, "lower_mark_eV": -8.5, "upper_mark_eV": -2.0}, "H 1s": {"electrons_per_atom": 0.4, "centre_eV": -8.0, "lower_mark_eV": -8.6, "upper_mark_eV": -4.1}, "Br 4p": {"electrons_per_atom": 5.6, "centre_eV": -1.81, "lower_mark_eV": -3.4, "upper_mark_eV": -0.7}}, "shares_within_0.3_eV_of_the_valence_band_top_percent": {"Br 4p": 64, "Mn 3d": 30, "O 2p": 3, "H 1s": 1, "the rest": 2}, "shares_within_0.3_eV_of_the_conduction_band_bottom_percent": {"Mn 3d": 81, "H 1s": 3, "Br 4p": 2, "the rest": 14}, "shares_of_the_highest_filled_state_percent": {"Br 4p": 74, "Mn 3d": 24, "O 2p": 1, "the rest": 1}, "shares_of_the_lowest_empty_state_percent": {"H 1s": 30, "Mn 3d": 2, "Br 4p": 2, "O 2p": 1, "the rest": 66}}, "ground_state": {"method": "r²SCAN+U+rVV10", "program": "our DFT code", "energy_above_hull_meV_per_atom": 0, "magnetic_order": "antiferromagnetic"}, "run_times": {"this_property": ["Our DFT code, r²SCAN+U+rVV10 single point with density of states (36 atoms, 48 k-points, 384-point k-mesh for the density of states, spin-polarised): 72 s on 16 vCPUs (AMD EPYC)."]}}